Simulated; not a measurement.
{"formula": "Sc2O2S", "space_group": "P6_3/mmc", "property": "self-trapping of a carrier as a small polaron", "of": {"carrier": "electron"}, "method": {"name": "r²SCAN supercell at one k-point, searched from several distortions in PBEsol, with the carrier's self-interaction avoided by taking its energy from an orbital of the distorted, neutral cell and its forces from a run with a twentieth of it, and corrected for the cell's size", "program": "VASP 6.6.1, with our DFT code for the permittivities, and pydefect 0.10.1 for the correction", "known_error": "In 34 cases in oxides and halides, of which only three were free holes, it agreed with measurement on whether a carrier traps itself."}, "notes": ["A starting distortion around a single atom was calculated for Sc, and for no other element.", "The remaining notes are on the crystal's structure and ground state.", "The gap in r²SCAN is typically 20 to 30% too narrow, by our tests."], "values": {"trapping_energy_eV": 0.0}, "structure": {"cell": {"a": 3.528, "c": 12.543}, "sites": [["Sc", "4f", "1/3", "2/3", 0.1065], ["O", "4f", "1/3", "2/3", 0.5652], ["S", "2b", 0, 0, 0.25]], "relaxed_in": "r²SCAN", "starting_structure": "a measured one from the Crystallography Open Database"}, "ground_state": {"method": "r²SCAN", "program": "our DFT code", "energy_above_hull_meV_per_atom": 0, "magnetic_order": "none"}, "notes_on_the_results": {"notes": ["The supercell has 90 atoms, and its images lie 10.6 Å apart. In that cell, at one mean-value k-point, away from Γ, VASP relaxed two starting distortions with PBEsol, in which none bound the electron, and then the likeliest of them with r²SCAN. In r²SCAN, at that k-point, the undistorted cell's lowest empty orbital is 89% on Sc and 11% on O, counting only what lies within spheres about the atoms, which would miss much of it if it is s-like.", "No self-trapped electron was found. Held on and around one Sc (one with 4 O and 3 S neighbours), it costs 0.16 eV more than a free electron at the conduction-band bottom, and is on the verge of spreading out. So the trapping energy is given as 0. A large polaron, wider than the cell, isn't ruled out."]}, "run_times": {"this_property": ["Our DFT code, r²SCAN single point (10 atoms, 98 k-points): 7 s on 4 vCPUs (AMD EPYC).", "Our DFT code, r²SCAN DFPT Γ-point phonons, permittivity and Born charges with their ground state (10 atoms, 98 k-points, further k-points of its own for the field's response): 21 s on 16 vCPUs (AMD EPYC).", "pydefect, finite-size charge corrections, 2 runs: 3 s each on 4 vCPUs (AMD EPYC)."]}}